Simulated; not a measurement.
{"formula": "YNiRu2Ga4", "space_group": "R-3m", "property": "optical response and colour of a metal", "method": {"name": "r²SCAN", "program": "dft", "known_error": "In our tests on 21 metals, its reflectance near 633 nm missed the measured one by 4 percentage points in the median, but by 19 to 28 in copper, TiN and AuAl₂, and in an earlier test by 38 in VN."}, "notes": ["The spectrum is that of independent particles, without local fields or spin–orbit coupling. The free electrons' damping isn't calculated, but taken as 0.1 eV. The transitions between bands are smeared by 0.1 eV, and their lifetimes, which would smooth peaks and dips, are left out.", "A reflectance is a flat surface's at normal incidence, and the colour is that of its mirror reflection in daylight. They and ε are means over polarisations. The film is free-standing and has that mean ε, and the sunlight is AM1.5G. The sphere is far smaller than the wavelength, and a value for a range is a mean over photon energy. The dip is the lowest clear local minimum from 390 to 750 nm, and its place is only rough.", "The lowest plasmon is taken as the first energy at which ε₁ rises through zero with an ε₂ under 2, or under 5 if that zero is sharp. The strongest peak of energy loss can lie far higher. Over 8 eV ε₁ often grazes zero, so the plasmon can be many eV wide, and another zero could have counted. Its energy hasn't been tested against measurement."], "structure": {"cell": {"a": 4.174, "c": 25.211}, "sites": [["Y", "3a", 0, 0, 0], ["Ni", "3b", 0, 0, 0.5], ["Ru", "6c", 0, 0, 0.2328], ["Ga", "6c", 0, 0, 0.1318], ["Ga", "6c", 0, 0, 0.402]], "relaxed_in": "r²SCAN", "starting_structure": "a calculated one from the Alexandria database"}, "values": {"unscreened_plasma_energy_of_free_electrons_eV": 4.02, "least_unscreened_plasma_energy_over_polarisations_eV": 2.54, "polarisation_of_plasmon_and_onset": "across c", "lowest_plasmon_eV": 17.39, "interband_onset_eV": null, "reflectance_percent": {"450 nm": 55, "550 nm": 54, "633 nm": 56, "650 nm": 57}, "permittivity_at_633_nm": {"ε1": -3.1, "ε2": 18}, "dip_in_reflectance": {"wavelength_nm": 500, "reflectance_percent": 49}, "interband_ε2": {"0.5 eV": 57, "0.75 eV": 36, "1 eV": 29, "1.25 eV": 28, "1.5 eV": 24, "2 eV": 18, "3 eV": 9.9, "5 eV": 7.7}, "plasmonic_quality_−ε1/ε2_at_633_nm": 0.17, "colour_CIELAB": {"L*": 78, "a*": 3, "b*": 0, "C*": 3}, "sunlight_absorbed_by_an_opaque_piece_percent": 42, "daylight_through_a_10_nm_film_percent": 27, "width_of_hyperbolic_range_eV": 0.0, "absorption_of_a_small_sphere_in_water_um2_per_um3": {"400 to 700 nm": 18, "700 to 1350 nm": 5.2}, "mean_interband_ε2_from_800_to_2500_nm": 33}, "ground_state": {"method": "r²SCAN", "program": "dft", "energy_above_hull_meV_per_atom": 92, "magnetic_order": "none"}, "notes_on_the_results": {"notes": ["The free electrons' plasma energy is 4.02 eV (4.6 across c and 2.5 along c). The plasmon is given for light polarised across c, where the crystal conducts best. That polarisation's ε₁ first rises through zero at 3.83 eV, but with an ε₂ of 6.1 that is too damped to count as a plasmon. The lowest zero that is sharp, or has little loss, is the plasmon at 17.39 eV.", "Up to 8 eV, the mean ε₂ of the transitions between bands has a local peak of 12 at 7.1 eV. For light polarised across c, the ε₂ of the transitions between bands is already over 1 at 0.3 eV, the lowest energy that is looked at, so no onset is given. A clear window, in which it stays under 1 just above the plasmon, is looked for only where the plasmon lies under 5 eV.", "Between 0.5 and 5 eV, a small sphere of it in water absorbs with its most prominent peak at 3.60 eV, where its cross-section for each volume is 51 μm² per μm³ and ε is −1.3 + 6.1i for the polarisation that absorbs most. The sphere's plasmon needs ε₁ near −3.5 and a small ε₂.", "From 0.69 eV to 1.72 eV, ε₁ is negative for one polarisation and positive for another, and that is the widest of several such stretches. But to count as hyperbolic it has to be larger in size than ε₂ in both, and no such range is 0.05 eV wide. Within that stretch it comes nearest at 1.37 eV, where ε is −9.6 + 28i across c and 8.6 + 25i along c."]}, "run_times": {"this_property": ["r²SCAN single point with independent-particle optics (8 atoms, 512 k-points, 117 bands, k·p interpolation between the k-points): 79 s on 4 vCPUs (AMD EPYC)."]}}